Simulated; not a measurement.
{"property": "segregation of a dopant, solute or vacancy to a planar fault", "host": "Hf", "host_structure": "hcp", "fault": "I2 stacking fault on (0 0 0 1)", "guest": "Ta on a site of Hf", "series": ["Guests on sites of Hf at the I2 stacking fault on (0 0 0 1) in hcp Hf"], "definition": "A segregation energy is that of the cell with the guest at a site, less that with it at the reference, 11.4 Å from the fault's middle. A negative one means that the fault binds the guest.", "method": "r²SCAN, with plane waves and PAW, in a fixed periodic cell of 120 sites, in which the faults lie 25 Å apart and the guest 11.1 Å from its images. The learned potential PET-MAD, which knows no charge, relaxed 12 starts, with the guest or its neighbours pushed off each site. r²SCAN relaxed every atom, from each ideal site, keeping each start's symmetry. The plane waves faded out smoothly about a cutoff of 330 eV, with Gaussian smearing of 0.2 eV, and energies are taken to zero width. It was relaxed on 3×3×1 k-points, and its energy is on 6×6×2. The DFT code's search for lower electronic states ran on each final structure, on the coarser mesh, and included magnetic ones. PBEsol and RPBE repeated the main sites as single points on r²SCAN's structures, at 300 and 300 eV. The structures were scaled by 0.989 for PBEsol and 1.012 for RPBE, which brings the pure host to that functional's own volume. There is no spin–orbit coupling, and no vibration or temperature. Neighbours are listed out to 3.81 Å, or to 1.22 times the nearest one's distance if that is more.", "known_errors": "No segregation energy has been checked directly. The changes that they imply in an intrinsic fault's energy missed their check against four measured alloys of Cu and Ag, with 5 to 10% of solute: all fell, as measured, but the median error was 75% (8 mJ/m²), and the three of Cu fell too far. Wider or longer cells, or denser k-meshes, moved the energies of ten substitutional solutes in nonmagnetic elemental metals by 0.005 eV (5%) on average, and at most by 0.02. Larger cells weren't tried in compounds. A search with three times the starts and no symmetry changed one of 13 cases drawn at random, none of them an interstitial, by over 0.01 eV. That was Ni in TiN, by 0.06, which can leave its site in several directions. A metal's expansion is an estimate, corrected by the finer mesh's stress and a guessed stiffness, and can differ by 0.05 Å from its relaxed structure's.", "segregation_energy_on_the_site_nearest_the_fault's_middle_eV": {"r2SCAN": -0.185, "PBEsol": -0.162, "RPBE": -0.155}, "agreement": "The methods agree on the sign. They span 0.03, or 18% of their mean size.", "sites": [{"height_ang": -1.28, "segregation_energy_eV": {"r2SCAN": -0.185, "PBEsol": -0.162, "RPBE": -0.155}, "r2SCAN": {"without_the_guest": {"stacking": "cubic", "neighbours_ang": "3 Hf at 3.144, 3 Hf at 3.160, 6 Hf at 3.199"}, "neighbours_ang": "3 Hf at 3.106, 3 Hf at 3.115, 6 Hf at 3.173", "move_off_the_site_ang": 0.01, "segregation_on_the_coarser_mesh_eV": -0.174}}, {"height_ang": -3.83, "segregation_energy_eV": {"r2SCAN": -0.087, "PBEsol": -0.094, "RPBE": -0.08}, "r2SCAN": {"without_the_guest": {"stacking": "hexagonal", "neighbours_ang": "3 Hf at 3.137, 3 Hf at 3.144, 6 Hf at 3.199"}, "neighbours_ang": "3 Hf at 3.101, 3 Hf at 3.112, 6 Hf at 3.163", "move_off_the_site_ang": 0.0, "segregation_on_the_coarser_mesh_eV": -0.078}}, {"height_ang": -8.88, "segregation_energy_eV": {"r2SCAN": -0.009}, "r2SCAN": {"without_the_guest": {"stacking": "hexagonal", "neighbours_ang": "3 Hf at 3.123, 3 Hf at 3.130, 6 Hf at 3.199"}, "neighbours_ang": "4 Hf at 3.090, 2 Hf at 3.093, 6 Hf at 3.168", "move_off_the_site_ang": 0.0, "segregation_on_the_coarser_mesh_eV": -0.006}}, {"height_ang": -11.41, "role": "the reference", "stands_at_eV": 0.0, "r2SCAN": {"without_the_guest": {"stacking": "hexagonal", "neighbours_ang": "3 Hf at 3.125, 3 Hf at 3.130, 6 Hf at 3.199"}, "neighbours_ang": "3 Hf at 3.088, 3 Hf at 3.094, 6 Hf at 3.168", "move_off_the_site_ang": 0.0}}], "change_in_the_fault's_energy_for_each_percent_of_those_sites_mJ_per_m2": {"about": "It's an estimate for dilute guests spread at random, with no segregation. One part sums the energies on the 4 atomic planes of Hf nearest the fault, and is uncertain by about 0.7, from the reference alone. The other is from the fault's own stress, as each per cent changes the lattice by −0.068%, taken as alike along all axes.", "r2SCAN": -10.5, "its_parts": {"from_the_sites": -9.8, "from_the_lattice": -0.7}}, "relaxation_volume_at_the_reference_from_the_cell's_pressure_r2SCAN_ang3": -4.6, "clean_fault_r2SCAN": {"energy_mJ_per_m2": 346, "expansion_along_the_normal_ang": 0.1, "volume_for_each_site_ang3": 22.45}, "perfect_crystal_r2SCAN": {"space_group": "P6_3/mmc (194)", "unstrained_cell_to_which_the_indices_refer": {"a_ang": 3.198, "b_ang": 3.198, "c_ang": 5.047, "alpha": 90.0, "beta": 90.0, "gamma": 120.0}, "bulk_modulus_at_fixed_shape_and_sites_GPa": 110}, "structures_r2SCAN": {"about": "The atoms are those nearest the guest, in Å from it, with z along the fault's normal.", "cell_ang": [[9.596, -5.54, 0.0], [0.0, 11.08, 0.0], [-1.599, -0.923, 25.337]], "at_a_height_of_-1.28_ang": ["Ta 0.000 0.000 0.000", "Hf -1.561 -0.901 -2.527", "Hf 1.567 -0.902 -2.528", "Hf 0.002 1.808 -2.528", "Hf 0.002 -1.828 2.522", "Hf -1.582 0.916 2.522", "Hf 1.586 0.916 2.522", "Hf -1.586 -2.747 -0.015", "Hf -3.172 0.000 -0.015", "Hf 1.586 2.748 -0.014", "Hf 3.173 0.000 -0.014", "Hf 1.588 -2.748 -0.014", "Hf -1.586 2.749 -0.014", "Hf -3.202 -1.849 2.556", "Hf 3.206 -1.849 2.557", "Hf 0.002 3.701 2.557", "Hf 0.002 -3.707 -2.552", "Hf -3.209 1.855 -2.552", "Hf 3.214 1.856 -2.552", "Hf 0.001 0.000 -5.085", "Hf -1.597 -0.922 5.089", "Hf 1.597 -0.922 5.089", "Hf 0.000 1.844 5.089", "Hf -1.598 -4.607 2.551", "Hf -4.788 0.920 2.551", "Hf 1.602 -4.607 2.551", "Hf -3.188 3.691 2.551", "Hf 3.203 -3.682 -2.547", "Hf -1.588 4.615 -2.547", "Hf 4.793 -0.929 -2.547"], "at_the_reference": ["Ta 0.000 0.000 0.000", "Hf -1.565 -0.903 -2.502", "Hf 1.571 -0.903 -2.502", "Hf 0.003 1.812 -2.502", "Hf -1.565 -0.904 2.508", "Hf 1.572 -0.903 2.508", "Hf 0.003 1.813 2.508", "Hf -1.576 -2.747 -0.001", "Hf -3.166 0.009 -0.001", "Hf 1.578 -2.747 -0.001", "Hf -1.590 2.740 -0.001", "Hf 1.593 2.740 -0.001", "Hf 3.169 0.009 -0.001", "Hf 0.003 -3.707 -2.520", "Hf -3.209 1.856 -2.520", "Hf 0.003 -3.706 2.527", "Hf -3.208 1.856 2.527", "Hf 3.215 1.856 -2.520", "Hf 3.215 1.856 2.527", "Hf 0.001 0.001 5.046", "Hf 0.001 0.001 -5.050", "Hf -4.786 -0.921 2.518", "Hf -3.190 -3.685 2.518", "Hf 3.197 -3.685 -2.511", "Hf -1.593 4.611 -2.511", "Hf 4.792 -0.921 -2.511", "Hf 1.598 4.611 -2.511", "Hf 3.197 -3.685 2.518", "Hf -1.593 4.611 2.518", "Hf -4.795 -2.768 0.000"]}, "run_times": ["r²SCAN relaxation of the perfect crystal, in the DFT code (2 atoms): 20 s on 8 vCPUs (AMD EPYC).", "r²SCAN relaxation of a fault, with single points of it and of the perfect crystal, in the DFT code (10 atoms): 717 s on 16 vCPUs (Intel Xeon).", "a search of a guest's sites and forms on the learned potential PET-MAD (120 atoms): 23 s on 16 vCPUs (AMD EPYC).", "r²SCAN runs of the wide cell without a guest, in the DFT code, 2 runs (120 atoms): 560 to 1,050 s each on 16 vCPUs (Intel Xeon).", "r²SCAN relaxation and single point of a guest at one site, in the DFT code, 4 runs (120 atoms): 2,104 to 5,919 s each on 16 vCPUs (AMD EPYC, Intel Xeon, Intel Xeon Platinum 8259CL).", "PBEsol search for the perfect crystal's volume, in the DFT code (2 atoms): 12 s on 8 vCPUs (Intel Xeon).", "PBEsol single points on r²SCAN's structures, in the DFT code, 3 runs (120 atoms): 863 to 2,219 s each on 16 vCPUs (Intel Xeon 6975P-C, Intel Xeon Platinum 8259CL).", "RPBE search for the perfect crystal's volume, in the DFT code (2 atoms): 15 s on 8 vCPUs (Intel Xeon).", "RPBE single points on r²SCAN's structures, in the DFT code, 3 runs (120 atoms): 935 to 1,045 s each on 16 vCPUs (Intel Xeon 6975P-C)."]}